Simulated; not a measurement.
{"formula": "HfNbMn2", "space_group": "P4/mmm", "property": "plasma frequency and Fermi velocity", "method": {"name": "r²SCAN", "program": "The DFT code and BoltzTraP2 26.3.1", "known_error": "In our tests on 28 metals, its plasma frequencies missed the measured ones by 13% in the median and were mostly too high, most of all in the magnets Fe and FeSn, at 1.7 and 2.6 times the measured."}, "notes": ["BoltzTraP2 interpolated the bands from 354 irreducible k-points. The sums over the Fermi surface are at 300 K, without spin–orbit coupling. The plasma frequency is Drude's, unscreened. All electrons are taken to have one mean free path λ, which isn't calculated. Correlations that make electrons heavier are left out.", "These are the figures of the magnetic order that is given, and can change much with that order.", "The remaining notes are on the crystal's structure and ground state.", "r²SCAN can give a metal moments that are too large, or that the real one lacks, and can choose the wrong order.", "r²SCAN's large moments on Mn made several metals' volumes over 5% too large in our tests."], "caution": "The crystal's structure or ground state is in some doubt; see the notes after the results.", "values": {"plasma_frequency_eV": 2.86, "rms_fermi_velocity_1e5_m_per_s": 3.19, "resistivity_times_mean_free_path_1e-16_ohm_m2": 21.9, "lowest_plasma_frequency_eV": 2.02, "highest_plasma_frequency_eV": 3.2, "resistivity_times_mean_free_path_along_best_axis_1e-16_ohm_m2": 18.7, "resistivity_times_mean_free_path_along_worst_axis_1e-16_ohm_m2": 33.5}, "structure": {"cell": {"a": 4.161, "c": 3.932}, "sites": [["Hf", "1a", 0, 0, 0], ["Nb", "1c", 0.5, 0.5, 0], ["Mn", "2e", 0, 0.5, 0.5]], "relaxed_in": "r²SCAN", "starting_structure": "a calculated one from the Alexandria database"}, "ground_state": {"method": "r²SCAN", "program": "dft", "energy_above_hull_meV_per_atom": 129, "magnetic_order": "antiferromagnetic"}, "notes_on_the_results": {"notes": ["The plasma frequency is 3.20 eV in the ab plane and 2.02 along c, with a root mean square of 2.86. On their own k-mesh, these sums have 0.52 states per eV and atom at the Fermi level.", "The resistivity times λ is 18.7 × 10⁻¹⁶ Ω m² in the ab plane and 33.5 along c, with a harmonic mean of 21.9.", "The remaining notes are on the crystal's structure and ground state.", "The crystal's relaxation moved far from the starting structure."]}, "run_times": {"this_property": ["r²SCAN single point with band energies, 5 runs (8 atoms, 648 k-points, spin-polarised): from 23 s (bands at 65 k-points) to 40 s (bands at 320 k-points) on 16 vCPUs (Intel Xeon), summing to 2.7 min.", "BoltzTraP2, band interpolation and Boltzmann transport, 3 runs (8 atoms, 14 bands): from 6 s (65 irreducible k-points) to 6 s (354 irreducible k-points) on 4 vCPUs (AMD EPYC), summing to 18 s.", "Together these used 44 vCPU-minutes."]}}